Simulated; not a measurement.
{"formula": "Rb8O3Cl2", "space_group": "C2/m", "property": "Bader charges", "method": {"name": "r²SCAN+rVV10, with Bader's analysis of the density", "program": "our DFT code", "known_error": "In our tests on over 100 crystals, our DFT code's and VASP's mean charges of an element differed by 0.01 e in the median, and by about 0.3 e at most, in perchlorates, where our DFT code's match a calculation with all the electrons."}, "notes": ["A Bader charge is not an oxidation state: in a salt it's usually smaller, and in an alloy it also counts how the atoms share the space.", "Our own script averages the atoms' charges, and gives any maximum of the density on a bond between two like atoms of a non-metal or metalloid to those atoms."], "caution": "The crystal's structure or ground state is in some doubt; see the notes after the results.", "values": {"mean_charges_e": {"Rb": 0.78, "O": -1.48, "Cl": -0.88}, "mean_basin_volumes_Å3": {"Rb": 30.1, "O": 22.1, "Cl": 41.0}}, "structure": {"cell": {"a": 15.412, "b": 8.385, "c": 7.13, "beta": 109.17}, "sites": [["Rb", "4i", 0.095, 0, 0.4048], ["Rb", "4i", 0.3862, 0, 0.5108], ["Rb", "8j", 0.1011, 0.217, 0.8873], ["O", "2a", 0, 0, 0], ["O", "4h", 0, 0.2599, 0.5], ["Cl", "4i", 0.2747, 0, 0.8369]], "relaxed_in": "r²SCAN+rVV10", "starting_structure": "a calculated one from the Alexandria database"}, "ground_state": {"method": "r²SCAN+rVV10", "program": "our DFT code", "energy_above_hull_meV_per_atom": 44, "magnetic_order": "none"}, "notes_on_the_results": {"notes": ["The basins leave out 11% of the cell, where the density is under 0.001 electrons per bohr³.", "The remaining notes are on the crystal's structure and ground state.", "At its size, the gap in r²SCAN+rVV10 is typically 20 to 40% too narrow, by our tests, and can be under half the real one."]}, "run_times": {"this_property": ["Our DFT code, r²SCAN+rVV10 single point with Bader charges (13 atoms, 100 k-points): 20 s on 16 vCPUs (Intel Xeon)."]}}